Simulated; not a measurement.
{"formula": "RbLi2Au2Sb2", "space_group": "R-3m", "property": "optical response and colour of a metal", "method": {"name": "r²SCAN+rVV10", "program": "dft", "known_error": "In our tests on 21 metals, its reflectance near 633 nm missed the measured one by 4 percentage points in the median, but by 19 to 28 in copper, TiN and AuAl₂, and in an earlier test by 38 in VN."}, "notes": ["The spectrum is that of independent particles, without local fields or spin–orbit coupling. The free electrons' damping isn't calculated, but taken as 0.1 eV. The transitions between bands are smeared by 0.1 eV, and their lifetimes, which would smooth peaks and dips, are left out.", "A reflectance is a flat surface's at normal incidence, and the colour is that of its mirror reflection in daylight. They and ε are means over polarisations. The film is free-standing and has that mean ε, and the sunlight is AM1.5G. The sphere is far smaller than the wavelength, and a value for a range is a mean over photon energy.", "r²SCAN+rVV10 puts the filled d bands of Au too high, so any transitions from them begin too low, in a true metal by some tenths of an eV.", "The lowest plasmon is taken as the first energy at which ε₁ rises through zero with an ε₂ under 2, or under 5 if that zero is sharp. The strongest peak of energy loss can lie far higher. Over 8 eV ε₁ often grazes zero, so the plasmon can be many eV wide, and another zero could have counted. Its energy hasn't been tested against measurement."], "values": {"unscreened_plasma_energy_of_free_electrons_eV": 3.78, "least_unscreened_plasma_energy_over_polarisations_eV": 0.24, "polarisation_of_plasmon_and_onset": "across c", "lowest_plasmon_eV": 11.0, "interband_onset_eV": null, "reflectance_percent": {"450 nm": 30, "550 nm": 39, "633 nm": 45, "650 nm": 46}, "permittivity_at_633_nm": {"ε1": -0.11, "ε2": 8.6}, "interband_ε2": {"0.5 eV": 9.9, "0.75 eV": 8.9, "1 eV": 11, "1.25 eV": 7.5, "1.5 eV": 11, "2 eV": 7.9, "3 eV": 6.6, "5 eV": 5.7}, "plasmonic_quality_−ε1/ε2_at_633_nm": 0.01, "colour_CIELAB": {"L*": 69, "a*": 3, "b*": 12, "C*": 13}, "sunlight_absorbed_by_an_opaque_piece_percent": 57, "daylight_through_a_10_nm_film_percent": 53, "width_of_hyperbolic_range_eV": 0.38, "absorption_of_a_small_sphere_in_water_um2_per_um3": {"400 to 700 nm": 22, "700 to 1350 nm": 6.8}, "mean_interband_ε2_from_800_to_2500_nm": 9.2}, "structure": {"cell": {"a": 4.568, "c": 28.597}, "sites": [["Rb", "3a", 0, 0, 0], ["Li", "6c", 0, 0, 0.1418], ["Au", "6c", 0, 0, 0.4456], ["Sb", "6c", 0, 0, 0.2423]], "relaxed_in": "r²SCAN+rVV10", "starting_structure": "a calculated one from the Alexandria database"}, "ground_state": {"method": "r²SCAN+rVV10", "program": "dft", "energy_above_hull_meV_per_atom": 0, "magnetic_order": "none"}, "notes_on_the_results": {"notes": ["The free electrons' plasma energy is 3.78 eV (4.6 across c and 0.2 along c). The plasmon is given for light polarised across c, where the crystal conducts best. That polarisation's ε₁ first rises through zero at 1.37 eV, but with an ε₂ of 10 that is too damped to count as a plasmon. The lowest zero that is sharp, or has little loss, is the plasmon at 11.00 eV.", "Up to 8 eV, the mean ε₂ of the transitions between bands has local peaks of 12 at 0.4 eV, 11 at 1.0 eV, 13 at 1.6 eV and 9.6 at 4.3 eV. For light polarised across c, the ε₂ of the transitions between bands is already over 1 at 0.3 eV, the lowest energy that is looked at, so no onset is given. A clear window, in which it stays under 1 just above the plasmon, is looked for only where the plasmon lies under 5 eV.", "At 633 nm, by axis, ε is −4.3 + 10i across c and 8.3 + 5.0i along c. Depending on the polarisation, it reflects 53% across c and 28% along c, a contrast of 25 points.", "Between 0.5 and 5 eV, a small sphere of it in water absorbs with its most prominent peak at 2.39 eV, where its cross-section for each volume is 27 μm² per μm³ and ε is −1.0 + 5.8i for the polarisation that absorbs most. By 5 eV that cross-section has risen further, to 75. The sphere's plasmon needs ε₁ near −3.5 and a small ε₂.", "From 0.3 eV, the lowest energy that is looked at, to 0.68 eV the crystal is hyperbolic: ε₁ is negative for one polarisation and positive for another, and in both larger in size than ε₂. The loss matters least at 0.30 eV, where ε is −182 + 83i across c and 15 + 3.6i along c. Its upper end is set by the positive ε₁, and just beyond it ε is 7.3 + 7.3i along c."]}, "run_times": {"this_property": ["r²SCAN+rVV10 single point with independent-particle optics (7 atoms, 432 k-points, 91 bands, k·p interpolation between the k-points): 62 s on 4 vCPUs (Intel Xeon)."]}}